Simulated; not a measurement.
{"formula": "ScNbSnC", "space_group": "P6_3mc", "property": "electric field gradients and quadrupole couplings", "method": {"name": "r²SCAN", "program": "dft", "known_error": "In our tests on 74 crystals, 83 quadrupole couplings of various elements lay typically 10% from the measured ones, and within 25% four times in five, though small ones can be far off."}, "notes": ["The gradients are for atoms at rest. Vzz is the tensor's principal value of largest size. A coupling is the size of eQVzz/h, for the isotope's tabulated quadrupole moment Q (Stone, IAEA, INDC(NDS)-0833, 2021).", "Spin–orbit coupling is left out, which can move the gradients at and beside Sn. In our tests it moved some heavy elements' by next to nothing, and Bi's in Bi₂Se₃ by over half."], "caution": "Some of these results are doubtful; see the notes after them.", "structure": {"cell": {"a": 3.26, "c": 14.464}, "sites": [["Sc", "2b", "1/3", "2/3", 0], ["Nb", "2b", "1/3", "2/3", 0.3326], ["Sn", "2b", "1/3", "2/3", 0.6715], ["C", "2a", 0, 0, 0.4131]], "relaxed_in": "r²SCAN", "starting_structure": "a calculated one from the Open Quantum Materials Database"}, "values": {"sites": {"Sc": {"Vzz_1e21_V_per_m2": 1.86, "asymmetry": 0.0, "isotope": "45Sc", "quadrupole_coupling_size_MHz": 9.89, "highest_NQR_line_MHz": 2.12}, "Nb": {"Vzz_1e21_V_per_m2": 1.26, "asymmetry": 0.0, "Vzz_axis": "along c", "isotope": "93Nb", "quadrupole_coupling_size_MHz": 9.76, "highest_NQR_line_MHz": 1.63}, "Sn": {"Vzz_1e21_V_per_m2": -30.9, "asymmetry": 0.0}, "C": {"Vzz_1e21_V_per_m2": -0.05, "asymmetry": 0.0}}}, "ground_state": {"method": "r²SCAN", "program": "dft", "energy_above_hull_meV_per_atom": 17, "magnetic_order": "none"}, "notes_on_the_results": {"notes": ["By Löwdin's projections, Nb's d orbitals hold 4.13 electrons, and dxy + dx²−y² − (dxz + dyz)/2 − dz² is −0.09, with z along the axis of Vzz. These counts move charge from anions to cations, so they compare only between sites with like neighbours, and to about 0.03 electron. A positive imbalance makes Vzz more positive, but uneven p orbitals, which aren't counted, often outweigh it.", "At Sc, Sn and C, a coarser mesh of k-points may change the gradient by up to a quarter, or by 0.04 × 10²¹ V/m² where it is small."]}, "run_times": {"this_property": ["r²SCAN single point with electric field gradients (8 atoms, 3,750 k-points): 18 s on 16 vCPUs (AMD EPYC).", "r²SCAN single point with electric field gradients (8 atoms, 1,815 k-points): 31 s on 4 vCPUs (AMD EPYC).", "r²SCAN single point (8 atoms, 900 k-points): 26 s on 4 vCPUs (AMD EPYC).", "Together these used 8.6 vCPU-minutes."]}}